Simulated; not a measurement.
{"formula": "Nb6Ru5Ir", "space_group": "Cm", "property": "relaxed structure and formation energy", "method": {"name": "r²SCAN", "program": "dft", "known_error": "On alloys and other crystals with few anions or none in our tests, it missed measured formation enthalpies by 0.05 eV per atom and volumes by 1.5% on average. Its competing phases and elements may have used any of our builds. Put on one zero, their energies agreed within 0.13 meV per atom in nine of ten, but about one magnetic run in fifty ended in another state."}, "notes": ["A learned potential took the relaxation's first steps, and DFT finished it. No distortion of lower symmetry was looked for, except any that an order of spins or orbitals brings, so the crystal may be unstable against one.", "The values with spin–orbit coupling rest on a further run, with no atom moved. All the others leave it out.", "The hull is built from a list of measured and predicted phases of these elements, in the same method. Most of those were relaxed by a learned potential and then loosely by DFT, which in a few left the potential's cell as it was.", "In our tests the cohesive energies of 22 transition metals missed by 0.4 eV per atom on average, and a compound carries its elements' errors in proportion.", "The states at the Fermi level are averaged over about 0.1 eV.", "A label such as Nb1 counts that element's sites, in the structure's order.", "The formation energy is relative to bcc Nb, hcp Ru and fcc Ir.", "Our list of phases has no other structure of this formula, so none was compared."], "values": {"formation_energy_eV_per_atom": -0.364, "energy_above_hull_meV_per_atom": 0, "cohesive_energy_eV_per_atom": 6.8, "band_gap_eV": 0.0, "states_at_fermi_level_per_eV_per_atom": 0.51, "unenhanced_sommerfeld_coefficient_mJ_per_K2_per_mol_of_atoms": 1.21, "density_g_per_cm3": 10.98, "volume_Å3_per_atom": 15.82, "magnetic_order": "none", "formation_energy_with_spin_orbit_eV_per_atom": -0.365, "band_gap_with_spin_orbit_eV": 0.0, "states_at_fermi_level_with_spin_orbit_per_eV_per_atom": 0.52, "dimensions_of_bonding": 3, "is_polar": true, "nearest_neighbours_Å": {"Nb–Ru": 2.61, "Nb–Ir": 2.68, "Nb–Nb": 2.76}, "neighbours": {"Nb1": "6 Nb (4 at 2.76 to 2.80 and 2 at 3.48 to 3.54 Å), 7 Ru at 2.83 to 2.96 Å and 1 Ir at 2.83 Å", "Nb2": "7 Ru (4 at 2.61 and 3 at 2.64 Å), 1 Ir at 2.68 Å and 6 Nb at 3.17 to 3.54 Å", "Nb3": "6 Ru at 2.63 to 2.75 Å, 2 Ir at 2.69 Å and 6 Nb at 3.10 to 3.60 Å", "Nb4": "6 Ru at 2.68 to 2.92 Å, 7 Nb (4 at 2.76 to 3.02 and 3 at 3.50 to 3.60 Å) and 2 Ir at 2.94 Å", "Nb5": "7 Ru at 2.65 to 2.90 Å, 7 Nb (4 at 2.80 to 3.10 and 3 at 3.51 to 3.59 Å) and 1 Ir at 2.88 Å", "Nb6": "7 Ru at 2.63 to 2.81 Å, 1 Ir at 2.68 Å and 6 Nb at 3.02 to 3.59 Å", "Ru1 and Ru4": "8 Nb at 2.61 to 2.95 Å and 5 Ru at 2.98 to 3.22 Å", "Ru2 and Ru3": "8 Nb at 2.61 to 2.96 Å, 2 Ir at 2.99 to 3.00 Å and 3 Ru at 2.98 to 3.22 Å", "Ru5": "8 Nb at 2.63 to 2.92 Å, 4 Ru at 3.02 Å and 1 Ir at 3.10 Å", "Ir": "8 Nb at 2.68 to 2.94 Å and 5 Ru (2 at 2.99, 2 at 3.00 and 1 at 3.10 Å)"}, "lowest_mixture_of_other_formulas": [{"formula": "Nb3Ru5", "space_group": "Pbam", "share_of_atoms": 0.667, "formation_energy_eV_per_atom": -0.292, "structure_is_from": "our own calculations"}, {"formula": "Nb3Ir", "space_group": "Pm-3n", "share_of_atoms": 0.333, "formation_energy_eV_per_atom": -0.487, "structure_is_from": "the Materials Project"}], "energy_above_that_mixture_meV_per_atom": -7}, "structure": {"cell": {"a": 14.346, "b": 4.32, "c": 7.013, "beta": 119.1}, "sites": [["Nb", "2a", 0, 0, 0], ["Nb", "2a", 0.0089, 0, 0.513], ["Nb", "2a", 0.3199, 0, 0.3257], ["Nb", "2a", 0.3625, 0, 0.8609], ["Nb", "2a", 0.6427, 0, 0.1424], ["Nb", "2a", 0.6936, 0, 0.6893], ["Ru", "2a", 0.1712, 0, 0.4418], ["Ru", "2a", 0.1743, 0, 0.9037], ["Ru", "2a", 0.5028, 0, 0.2914], ["Ru", "2a", 0.5054, 0, 0.7185], ["Ru", "2a", 0.837, 0, 0.5586], ["Ir", "2a", 0.8365, 0, 0.116]], "relaxed_in": "r²SCAN", "before_relaxation": {"source": "a guess, made by putting other elements into another crystal's structure, and relaxing or resizing it with learned potentials", "space_group": "Cm", "cell": {"a": 14.189, "b": 4.387, "c": 7.064, "beta": 119.62}, "sites": [["Nb", "2a", 0, 0, 0], ["Nb", "2a", 0.0013, 0, 0.5062], ["Nb", "2a", 0.3074, 0, 0.3121], ["Nb", "2a", 0.3619, 0, 0.8611], ["Nb", "2a", 0.6371, 0, 0.1385], ["Nb", "2a", 0.6903, 0, 0.6863], ["Ru", "2a", 0.1678, 0, 0.4495], ["Ru", "2a", 0.1708, 0, 0.8916], ["Ru", "2a", 0.4978, 0, 0.2893], ["Ru", "2a", 0.5004, 0, 0.7122], ["Ru", "2a", 0.831, 0, 0.5519], ["Ir", "2a", 0.8308, 0, 0.112]]}}, "notes_on_the_results": {"notes": ["The relaxed crystal is itself among the listed phases, one built by analogy with a form of Ta₆Ru₅Ir.", "No lower state came from starting with parallel or opposed spins."]}, "run_times": {"relaxation_and_ground_state": ["The learned potential PET-MAD, first guess at the structure, which DFT may not use (12 atoms): 13 s on 4 vCPUs (AMD EPYC).", "r²SCAN single point, 5 runs (12 atoms): from 24 s (48 k-points, spin-polarised) to 43 s (240 k-points, light settings) on 4 vCPUs, summing to 2.8 min.", "r²SCAN single point, 9 runs: from 10 s (12 atoms, 200 k-points, spin-polarised, light settings) to 70 s (24 atoms, 120 k-points, spin-polarised, light settings) on 16 vCPUs (AMD EPYC), summing to 4.7 min.", "r²SCAN relaxation (12 atoms, 192 k-points, 7 steps): 22 s on 16 vCPUs (AMD EPYC).", "r²SCAN single point with band energies (12 atoms, 240 k-points, bands at 296 k-points): 23 s on 16 vCPUs (AMD EPYC).", "r²SCAN single point with density of states (12 atoms, 108 k-points, 864-point k-mesh for the density of states): 22 s on 16 vCPUs (AMD EPYC).", "r²SCAN+SOC single point with density of states (12 atoms, 108 k-points, 864-point k-mesh for the density of states): 89 s on 16 vCPUs (AMD EPYC).", "Together these used 2.2 vCPU-hours."]}}